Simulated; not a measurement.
{"formula": "Li2Sc2ZrS6", "space_group": "C2/m", "property": "band gap", "method": {"name": "HSE06, without phonons or spin–orbit coupling, but for the values that name the coupling", "program": "dft", "known_error": "In our tests on 150 semiconductors to which it gave 1 to 4 eV, HSE06 missed the measured gap by 0.3 eV on average, and was up to about 1 eV too narrow in ionic ones."}, "notes": ["HSE06's band edges were sought on its k-mesh, at points where the ground state's bands lie at or near their edges, and where its own levels pointed to a narrower gap. So a place that symmetry doesn't fix is usually taken from those bands, and is only rough.", "Coordinates of k are in the reciprocal axes of the conventional cell."], "structure": {"cell": {"a": 6.408, "b": 11.059, "c": 6.483, "beta": 109.14}, "sites": [["Li", "4g", 0, 0.167, 0], ["Sc", "4h", 0, 0.334, 0.5], ["Zr", "2c", 0, 0, 0.5], ["S", "4i", 0.2502, 0, 0.2634], ["S", "8j", 0.2421, 0.1673, 0.7363]], "relaxed_in": "r²SCAN", "starting_structure": "a calculated one from the Alexandria database"}, "values": {"band_gap_eV": 2.22, "gap_type": "indirect", "valence_top_at": "Γ", "conduction_bottom_at": "zone-boundary point k = (0.5, 0.5, −0.5)", "least_direct_gap_eV": 2.77, "least_direct_gap_at": "near k = (0, 0.78, 0)", "band_gap_with_spin_orbit_eV": 2.19}, "ground_state": {"method": "r²SCAN", "program": "dft", "energy_above_hull_meV_per_atom": 9, "band_gap_eV": 1.65, "magnetic_order": "none"}, "notes_on_the_results": {"notes": ["The gap with spin–orbit coupling is HSE06's, less the 0.03 eV that the coupling takes from the gap in r²SCAN on this structure."]}, "run_times": {"this_property": ["HSE06 single point with band energies (11 atoms, 36 k-points, bands at 6 k-points): 13 s on 16 vCPUs (Intel Xeon).", "r²SCAN+SOC single point with band energies (11 atoms, 36 k-points, with a search for the band edges over many further k-points): 17 s on 16 vCPUs (Intel Xeon).", "Together these used 8.0 vCPU-minutes.", "Of these, the runs added for a study of the band edges with spin–orbit coupling (methods run: r²SCAN+SOC) used 4.5 vCPU-minutes.", "A calculation may also rest on runs that weren't added for it."]}}